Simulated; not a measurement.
{"formula": "MgVSi2O6", "space_group": "C2/c", "property": "altermagnetism and spin splitting", "method": {"name": "r²SCAN+U (U = 1 eV on V)", "program": "dft", "known_error": "Its classing of a given order agreed with a second analysis for all 137 antiferromagnets in our tests, so it is as sure as the calculated order and structure."}, "notes": ["These values belong to the calculated collinear order, which may well not be the real one, and another order would have others.", "The remaining notes are on the crystal's structure and ground state.", "In our tests on oxides, the gap in r²SCAN with a U missed measured ones by 0.5 eV on average, and was about as often too wide as too narrow.", "r²SCAN+U can choose the wrong magnetic order, or give one to a crystal that really has none."], "caution": "The crystal's structure or ground state is in some doubt; see the notes after the results.", "structure": {"cell": {"a": 10.078, "b": 8.81, "c": 5.287, "beta": 111.5}, "sites": [["Mg", "4e", 0, 0.0984, 0.25], ["V", "4e", 0, 0.7298, 0.25], ["Si", "8f", 0.2106, 0.4099, 0.2077], ["O", "8f", 0.1172, 0.0885, 0.6669], ["O", "8f", 0.1284, 0.2522, 0.1716], ["O", "8f", 0.1533, 0.471, 0.8867]], "relaxed_in": "r²SCAN+U (U = 1 eV on V)", "starting_structure": "a calculated one from the Alexandria database"}, "values": {"is_altermagnet": false, "largest_spin_moment_within_a_sphere_μB": 2.27}, "ground_state": {"method": "r²SCAN+U", "program": "dft", "energy_above_hull_meV_per_atom": 29, "magnetic_order": "antiferromagnetic"}, "notes_on_the_results": {"notes": ["In the calculated order, spins are parallel out to 4.77 Å, and opposed in half of the V–V pairs at 4.84 Å and in all at 5.29 Å. The real crystal's pattern can be another.", "It isn't an altermagnet, since a translation takes one spin's atoms to the other's, which makes the two spins' bands the same at every k-point. None of the orders that were searched is one.", "The remaining notes are on the crystal's structure and ground state.", "Another structure of this formula, one from the Materials Project in space group Pbca, lies 13 meV per atom below the crystal."]}}